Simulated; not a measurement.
{"step": "CoCp(CO)2* → Co(cyclo[CCHCHCHCH])(CO)2* + H*", "abbreviations": {"Cp": "cyclopentadienyl, C5H5"}, "face": "CoSi(100)", "about": "Part of a network of reactions for the thermal atomic layer deposition of CoSi on itself. The slab was cut from the crystal at rev-vdW-DF2's lattice (a = 4.419 Å), and is 7.5 Å thick, with its lowest 50% of atoms held and Co and Si outermost. In rev-vdW-DF2 it had the lowest surface energy, by only 1 to 3%, of 29 endings of 6 low-index faces that aren't polar, each in its smallest cell, at chemical potentials midway between those of the film's equilibria with its two neighbouring solids. In rev-vdW-DF2's tests of this slab with Cl, CO and an adatom, a finer k-mesh than the energies' moved an energy of adsorption by up to 0.008 eV (0.5%), a wider cell (where the site was the same) by 0.005 eV (0.3%), and more held layers by 0.01 eV (0.7%), where the percentages are of those energies' mean size. The clean slab has no moment in rev-vdW-DF2, but r²SCAN+rVV10 has a magnetic state that is 20 meV an atom lower, which isn't used.", "method": "Plane-wave PAW DFT in our DFT code. rev-vdW-DF2 made the structures and vibrations, from starts that learned potentials proposed, and r²SCAN+rVV10, optB88-vdW and RPBE are single points on those structures. optB88-vdW is close kin to rev-vdW-DF2, so their agreement shows little, and RPBE has no dispersion, so it binds large fragments too weakly. A star marks what is adsorbed. Each fragment is alone in its cell on a clean face, where a film that grows is crowded and rough. Energies are electronic, with no zero-point energy unless they say so. The slab is Co64Si64, with its lowest 64 atoms held, in a cell of 1.56 nm² by 25 Å, with a dipole correction. Its k-mesh is 2×2 shifted for structures and 2×2 shifted for energies, which are extrapolated from a Gaussian smearing of 0.2 eV. Each energy had a search for lower electronic states. rev-vdW-DF2's also tested for a magnet, and the other methods have spin only where it found one. Wavenumbers are with the slab held still, so by the reduced mass the stretch of a bond to one of its atoms is too low, by up to about half where that atom is much the lighter. Reactants and products are each at their lowest found, and apart, from runs that aren't among those timed here. For a metal complex that any cycle doses, a whole silane, H2, O2, O3 and N2O, that is only among the forms in which it lands from the gas. Free molecules and solids were relaxed in rev-vdW-DF2 too, in cells and meshes of their own, and each method has one cutoff for them and the slab. Atoms count as bonded within 1.22 times the sum of their covalent radii plus 0.1 Å, and hollows of different stacking aren't told apart.", "search": "The learned potential PET-MAD began 18 scans and 40 guesses with the bonds half made, and refined the lowest, which it also tried at 24 other places. Another learned potential climbed from 32 copies of the lowest tops. DFT tried 3 of the lowest paths, and a lower one may exist. Moves between sites and conformers are taken to be faster than the step. One calculator jumped between all these structures, which is the likely cause of any warning on its trajectory's energy.", "known_errors": ["Against 15 barriers of small molecules on Ru, Rh, Ir and NiAl, derived from measurements (three are those of functionals that match molecular beams, one of them RPBE), the mean absolute error was 0.41 eV (46% of the mean size) in rev-vdW-DF2, 0.50 (55%) in r²SCAN+rVV10, 0.35 (39%) in optB88-vdW and 0.16 (18%) in RPBE. On average rev-vdW-DF2 put the 7 from the gas 0.56 eV (77%) too low, the 5 splittings on the surface 0.29 eV (31%) too low and the 3 recombinations 0.28 eV (22%) too high. In rev-vdW-DF2, 29 differences between them of over 0.2 eV (0.87 on average) were 58% off, and 86% had the right sign. So rev-vdW-DF2 missed our pass mark (0.2 eV and 25%, with differences under 50% off and 85% right in sign). RPBE met it. Trends between faces are barely tested. No measured case had a halogen, a precursor or a large ligand, or was on Mo or a silicide.", "In all 26 whole reactions that were checked against tabulated enthalpies (of metal halides, carbonyls and RuO₄), all four methods put the way from the gaseous precursor to the film too far uphill, by a mean 1.6 to 1.9 eV a molecule (47% to 57% of the mean size). Their spread doesn't show this error, and how it's shared among the steps is unknown.", "A random 162 steps were searched again on PET-MAD alone, about three times as hard and from another seed. In rev-vdW-DF2 its top was over 0.1 eV lower (about 14% of a typical barrier) in 24, and that much higher in 11. Only 10 of the lower ones were converged saddles that lead to the products, and those were at most 0.5 eV lower.", "As a test of the program alone, VASP made r²SCAN+rVV10 single points on the same structures for 1099 steps of smaller fragments without spin. Its barriers differed from our DFT code's by a mean 0.004 eV (0.6% of their mean size), and by at most 0.03."], "outcome": "The top is a saddle that was converged on DFT's forces, with a negative curvature along its mode. DFT relaxations from its two sides gave the structures before and after it. Those could stop at 0.05 eV/Å, so either may be a shelf and no true minimum.", "top_above_the_reactants_eV": {"rev-vdW-DF2": 0.12, "r²SCAN+rVV10": 0.07, "optB88-vdW": 0.24, "RPBE": 0.34, "range": "0.27 eV, 140% of their mean size (0.17 eV without RPBE)"}, "top_above_the_free_molecule_eV": {"rev-vdW-DF2": -2.1, "r²SCAN+rVV10": -2.43, "optB88-vdW": -2.03, "RPBE": -0.45, "range": "1.98 eV, 113% of their mean size (0.40 eV without RPBE)", "signs": "agree"}, "reaction_energy_eV": {"rev-vdW-DF2": -0.24, "r²SCAN+rVV10": -0.3, "optB88-vdW": -0.17, "RPBE": -0.13, "range": "0.17 eV, 81% of their mean size (0.13 eV without RPBE)", "signs": "agree"}, "rates": {"about": "By transition-state theory, at kT/h over the highest in free energy of the top and the two sides, with no tunnelling, diffusion or count of equivalent paths. Where two fragments meet, a constant is per site, and is to be multiplied by both coverages. The adsorbate's atoms vibrate harmonically on a rigid slab, with imaginary modes and those under 50 cm⁻¹ raised to that, which understates the entropy of what is loosely bound.", "°C": [200, 300, 400], "forward": {"rev-vdW-DF2_zero_point_change_to_the_top_eV": -0.16, "rev-vdW-DF2_prefactor_over_the_top_at_300_°C_per_s": "2.2e+12", "log10_rate_constant_per_s": {"rev-vdW-DF2": [12.7, 12.7, 12.7], "r²SCAN+rVV10": [13.0, 13.1, 13.0], "optB88-vdW": [11.4, 11.6, 11.8], "RPBE": [10.4, 10.8, 11.1], "range": [2.6, 2.3, 1.9], "range_without_RPBE": [1.6, 1.5, 1.2]}}, "backward": {"rev-vdW-DF2_zero_point_change_to_the_top_eV": -0.02, "rev-vdW-DF2_prefactor_over_the_top_at_300_°C_per_s": "1.1e+13", "log10_rate_constant_per_s": {"rev-vdW-DF2": [9.4, 10.1, 10.6], "r²SCAN+rVV10": [9.0, 9.9, 10.5], "optB88-vdW": [8.9, 9.7, 10.2], "RPBE": [8.2, 9.1, 9.7], "range": [1.2, 1.0, 0.9], "range_without_RPBE": [0.5, 0.4, 0.4]}}, "from_the_gas": {"about": "Of an ideal gas that is trapped at every collision, and then either leaves or takes this step, on 15 sites a nm².", "collisions_per_site_and_s_at_10_Pa": [6000.0, 5500.0, 5000.0], "log10_chance_per_collision": {"rev-vdW-DF2": [0.0, 0.0, 0.0], "r²SCAN+rVV10": [0.0, 0.0, 0.0], "optB88-vdW": [0.0, 0.0, 0.0], "RPBE": [-0.4, -1.1, -1.7], "range": [0.4, 1.1, 1.7], "range_without_RPBE": [0.0, 0.0, 0.0]}}}, "in_rev-vdW-DF2": {"apart": {"CoCp(CO)2*": "Co to 1 Co and 1 Si; C to 1 Co", "Co(cyclo[CCHCHCHCH])(CO)2*": "Co to 1 Co and 1 Si; C to 1 Co and 1 Si; C to 1 Co", "H*": "H to 1 Co and 1 Si"}, "along_the_path": {"before": {"eV_against_the_top_on_the_structures_mesh": -0.08, "parting_C6–H7_Å": 1.13, "bonded": "Co to 1 Co and 1 Si; H to 1 Co; C to 1 Co"}, "top": {"eV_against_the_top_on_the_structures_mesh": 0.0, "parting_C6–H7_Å": 1.51, "bonded": "Co to 1 Co and 1 Si; C to 1 Co and 1 Si; H to 1 Co; C to 1 Co"}, "after": {"eV_against_the_top_on_the_structures_mesh": -0.28, "parting_C6–H7_Å": 2.25, "bonded": "Co to 1 Co and 1 Si; C to 1 Co and 1 Si; H to 1 Co and 1 Si; C to 1 Co"}}, "at_the_top": {"bonds_to_the_slab_Å": {"Co1–Si(s)": [2.33], "Co1–Co(s)": [2.58], "C6–Co(s)": [1.97], "C6–Si(s)": [2.38], "H7–Co(s)": [1.51], "C12–Co(s)": [1.82]}, "own_bonds_Å": {"Co1–C2": 2.11, "Co1–C4": 2.12, "C2–C4": 1.42, "Co1–C6": 2.21, "C4–C6": 1.46, "Co1–C8": 2.1, "C6–C8": 1.44, "Co1–C10": 2.06, "C2–C10": 1.43, "C8–C10": 1.44, "Co1–C12": 2.03, "C12–O13": 1.18, "Co1–C14": 1.73, "C14–O15": 1.16}, "bader_charge_e": -0.5, "bader_charges_e": {"Co1": 0.48, "C2": -0.08, "C4": -0.11, "C6": -0.27, "C8": -0.1, "C10": -0.09, "C12": 0.74, "O13": -1.12, "C14": 0.91, "O15": -1.13}, "work_function_eV": {"clean": 4.79, "with_it": 4.37}, "d_band_centre_of_the_bonded_atoms_when_clean_eV": -1.05, "largest_move_of_a_slab_atom_Å": 0.22, "wavenumbers_cm-1": "603i 48 62 75 94 110 143 182 203 224 236 330 345 371 378 433 456 464 509 522 556 573 596 796 816 824 833 865 901 993 1019 1047 1099 1165 1270 1325 1376 1395 1817 1887 1960 3111 3122 3137 3154", "structure_Å": "Co1 0.00 0.00 2.19; C2 1.39 0.18 3.76; H3 1.38 1.01 4.47; C4 2.09 0.15 2.53; H5 2.72 0.95 2.14; C6 1.87 -1.13 1.85; H7 3.05 -1.99 1.50; C8 0.92 -1.82 2.69; H9 0.49 -2.80 2.47; C10 0.64 -1.02 3.85; H11 -0.03 -1.31 4.67; C12 -0.29 1.99 1.89; O13 -0.23 2.84 2.70; C14 -1.69 -0.29 2.43; O15 -2.80 -0.55 2.64; Si(s) 0.43 -0.68 0.01; Co(s) -0.50 1.50 0.15; Co(s) 2.60 -1.66 0.10"}}, "notes": ["Whatever has over nine atoms other than H is in a wider cell than the rest. Each energy is taken against its own cell's clean slab."], "doubts": ["Some of these results are doubtful; see the notes after them."], "notes_on_the_results": {"doubts": ["Co(cyclo[CCHCHCHCH])(CO)2* has a moment, but r²SCAN+rVV10 would make the whole slab a magnet. So that method ran without spin, and its energy includes rev-vdW-DF2's change with spin, of -0.00 eV."]}, "run_times": ["a search for a fragment's poses with the learned potential PET-MAD (143 atoms): 3,022 s on 16 vCPUs (AMD EPYC).", "a search for a step's saddles with the learned potential PET-MAD (143 atoms): 1,720 s on 16 vCPUs (AMD EPYC).", "rev-vdW-DF2 search for a saddle and its ends in our DFT code, with the learned potential PET-MAD choosing the steps, 2 runs (143 atoms): 922 to 2,871 s each on 16 vCPUs (AMD EPYC).", "rev-vdW-DF2 relaxation of a slab in our DFT code (128 atoms): 64 s on 16 vCPUs (AMD EPYC).", "rev-vdW-DF2 single point on a slab in our DFT code, with a search for lower electronic states, 3 runs (128 to 143 atoms): 55 to 2,313 s each on 16 vCPUs (AMD EPYC).", "r²SCAN+rVV10 single point on a slab in our DFT code, with a search for lower electronic states, 2 runs (128 to 143 atoms): 196 to 373 s each on 16 vCPUs (AMD EPYC).", "optB88-vdW single point on a slab in our DFT code, with a search for lower electronic states, 2 runs (128 to 143 atoms): 63 to 87 s each on 16 vCPUs (AMD EPYC).", "RPBE single point on a slab in our DFT code, with a search for lower electronic states, 2 runs (128 to 143 atoms): 44 to 70 s each on 16 vCPUs (AMD EPYC).", "searches for saddles and their ends with a learned potential, and not DFT (143 atoms): 22 s on one shared H100.", "rev-vdW-DF2 force constants of an adsorbate by finite differences in our DFT code, 3 runs (143 atoms): 1,148 to 1,456 s each on 16 vCPUs (AMD EPYC)."]}